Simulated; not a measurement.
{"formula": "SrPdPt2O6", "space_group": "Cmmm", "property": "spin–orbit splittings at the band edges", "method": {"name": "r²SCAN with spin–orbit coupling", "program": "dft", "known_error": "In our tests on 11 semiconductors with no atom heavier than tellurium, r²SCAN's split-off energies were typically 5% under the measured ones (in Carrier and Wei, arXiv:cond-mat/0403409), while its gaps are usually too narrow, and its spin splittings have had only one test against measurement (Sakano et al., arXiv:1205.3005)."}, "notes": ["The bands, and so the gap, were made self-consistent with spin–orbit coupling, with no atom moved.", "The crystal has an inversion, which with time reversal keeps every level twofold, so no band's spins are split.", "Coordinates of k are in the reciprocal axes of the conventional cell."], "caution": "The crystal's structure or ground state is in some doubt; see the notes after the results.", "structure": {"cell": {"a": 7.347, "b": 10.41, "c": 3.219}, "sites": [["Sr", "2a", 0, 0, 0], ["Pd", "2b", 0.5, 0, 0], ["Pt", "4f", 0.25, 0.25, 0.5], ["O", "4j", 0, 0.1731, 0.5], ["O", "8p", 0.202, 0.3676, 0]], "relaxed_in": "r²SCAN", "starting_structure": "a guess, made by putting other elements into another crystal's structure, and relaxing or resizing it with learned potentials"}, "values": {"r²SCAN_gap_without_the_coupling_eV": 0.31, "r²SCAN_gap_with_the_coupling_eV": 0.39, "valence_top_at": "zone-boundary point k = (0, 0, 0.5)", "conduction_bottom_at": "zone-boundary point k = (0, 1, 0.5)", "valence_spin_splitting_meV": 0, "valence_spin_splitting_coefficient_α_eV_Å": 0, "conduction_spin_splitting_meV": 0, "conduction_spin_splitting_coefficient_α_eV_Å": 0}, "ground_state": {"method": "r²SCAN", "program": "dft", "energy_above_hull_meV_per_atom": 1, "magnetic_order": "none"}, "notes_on_the_results": {"notes": ["Without the coupling, neither edge is a threefold level that lies clear of the other bands, so no split-off energy is given.", "The remaining notes are on the crystal's structure and ground state.", "In r²SCAN, a gap as narrow as this crystal's is often half the real one, or less."]}, "run_times": {"this_property": ["r²SCAN+SOC single point with band energies (10 atoms, 120 k-points, with a search for the band edges over many further k-points): 11 s on 16 vCPUs (AMD EPYC)."]}}